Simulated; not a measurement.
{"reaction": "[BF(OH)₂(H₂O)] + HF ⇌ [BF₂(OH)(H₂O)] + H₂O", "what": "Exchange of hydroxide, oxide or water for HF, to give B(III) with 2 × fluoride, at a net charge of 0", "ligand": {"name": "fluoride", "as_a_neutral_molecule": "HF", "SMILES_without_its_movable_protons,_and_with_its_donors_numbered": "[F-:1]"}, "about": "An equilibrium in water at 25 °C and infinite dilution, of the sort that decides what wet etches, cleans and polishes dissolve and keep in solution. A complex here has one central atom, and is given in its lowest form found, with whatever number of bound waters that has. Ions and ligands are crossed to fill series, so many of these species would really precipitate, polymerise or react further, or form too slowly to be seen, and none of that is considered.", "series": ["Exchange of hydroxide, oxide or water for HF, to give M(III) with 2 × fluoride, at a net charge of 0", "Exchange of hydroxide, oxide or water for L, with a charge of 0, to give B(III) with 2 × L, at a net charge of 0", "Exchange of hydroxide, oxide or water for HF, to give B(III) with n × fluoride, at a net charge of 0", "Exchange of hydroxide, oxide or water for HF, to give B(III) with 2 × fluoride, at a net charge of q"], "method": {"solvent": "There are two models of the water, both inside a continuum. The fuller one gives each solute 12 explicit outer waters, beyond any that are bound to its centre. The other has no outer waters. The continuum has no hydrogen bonds, and hydrates small or highly charged ions too weakly, so without outer waters a reaction that neutralises charge is often too favourable by many powers of ten.", "structures": "The learned potential OrbMol-v2, with a cheap continuum and corrections from DFT, searched the number of bound waters, the donors, the protons' places, the shape and the conformation. The lowest forms were then relaxed in B3LYP-D4 by PySCF, in C-PCM water with SMD's radii, with def2-SVP on H to F, def2-TZVP on heavier atoms (less the main groups' f functions), and diffuse functions on N, chalcogens and halogens. They were ranked by their free energy in ωB97M-V, the main method, less 8 kJ/mol for each bound water, which is our estimate of its gain from outer waters. The lowest was given outer waters, as were any close second and any likely form with one or two more bound waters, which may last only among outer ones. The lowest of those was then taken, by that method and the potential's vibrations, or by DFT's own where those were in doubt. It's used in every method. The model with no outer waters uses the form from which that cluster was begun, which needn't be its own lowest. Except under its clusters, a species is described below as it is with no outer waters.", "outer_waters": "The learned potential searched about 250 arrangements of the outer waters on that form, and B3LYP-D4 relaxed the whole of the likeliest cluster in which the solute keeps its protons and ligands. Its vibrations are from one-sided differences of DFT's forces, less the potential's estimate of their anharmonic error. A solute X has the chemical potential of X(H₂O)₁₂, less that of (H₂O)₁₂ at a twelfth of the liquid's concentration. One minimum so stands for the liquid's many arrangements. Bound waters may come off as it relaxes, which leaves more than 12 outer ones, and those further ones are subtracted at water's own chemical potential. The solute's conformation isn't searched again among the waters, so it may keep an inner hydrogen bond that they would really open. A free ligand, or an ion with only water's ligands, usually has the mean of two or three independent searches. Any CCSD(T) value with outer waters is ωB97M-V's, plus what CCSD(T) changes in the reaction without them, in which each proton is for this counted as H₃O⁺ less H₂O. There is none if a species has another form among the waters.", "free_energies": "All methods share the terms for nuclear motion: a rigid rotor with B3LYP-D4's unscaled harmonic vibrations, from differences of its forces, with Grimme's free-rotor entropy for modes under about 100 cm⁻¹. Small imaginary wavenumbers, which waters' nearly free turns often give, count as real. The terms include the spin's multiplicity and the symmetry number, which for a complex and its clusters is that of its donors on the nearest ideal polyhedron, halved if it's chiral and its ligand isn't. A linear complex has the whole molecule's, if that is larger. Other forms, conformers and orbital degeneracy aren't counted. Solutes are at 1 mol/L, and water is the pure liquid.", "energies": "Final energies are single points by PySCF, in the def2-TZVPD basis with density fitting, in SMD's continuum of water at 25 °C, with SMD18's radii for Br and I and at least 2 Å for each metal. Elements past Kr have def2's scalar-relativistic core potentials, and there is no other relativity, no spin–orbit coupling and no counterpoise correction. The second continuum is C-PCM, with 1.2 times the van der Waals radii (1.32 Å for H, and at least 2.4 Å for metals) and no surface tensions. The values in a vacuum are on the same structures. There most ions with two or more negative charges don't bind their last electrons, which only the basis holds in. CCSD(T) is a composite estimate of its basis limit in a vacuum, with ωB97M-V's solvation energy added: Hartree–Fock in quadruple zeta, MP2's correlation extrapolated from triple and quadruple zeta (both by PySCF), and Psi4's DLPNO-CCSD(T) less its local MP2 in triple zeta, with its normal cut-offs, but for a tight one on pairs and looser ones on triples. The bases are jun-cc-pV(n+d)Z for H, B to F and Al to Cl, cc-pwCVnZ for the d block, and aug-cc-pwCVnZ less its highest diffuse shell for the heavier p block, with core potentials from Cu on. The d block's outer cores and the heavier p block's d shells are correlated, and other cores are frozen. On 14 small reactions of ours, the local approximation was 0.014 eV (0.6% of their mean size) from canonical CCSD(T) on average, and at most 0.04 eV (3%), and bound every complex a little too weakly.", "water": "With outer waters, a water molecule's chemical potential is the step from (H₂O)₁₂ to (H₂O)₁₃, by the means of about 16 searches of each. Without them, it's that of one molecule in the continuum, at 55.34 mol/L.", "properties": "Charges, spins and Wiberg's bond orders are of ωB97M-V's orbitals in SMD, in intrinsic atomic orbitals that are built on the free atoms' Hartree–Fock orbitals. The frontier levels are that calculation's too, where the lowest empty one is often a diffuse state, and the dipole is about the centre of mass.", "tests": "Of 464 species that were searched again with twice the starts, 13 came out over 14 kJ/mol lower with outer waters, which is 2.5 powers of ten in a constant, and 13 as much higher. The largest fall was 25 kJ/mol. Of 925 searches of outer waters on ions that had several, 1 ended over 25 kJ/mol above their middle one, or the lower of two. Such a stray is left out, but wouldn't be noticed in a complex with a ligand, which nearly always has only one. In 189 reactions with no outer waters, ωB97M-V/def2-QZVPPD was 2.9 kJ/mol from the main method on average (4.2% of their free energies' mean size). In 189 reactions with no outer waters, ωB97M-V by Psi4 was 0.9 kJ/mol from the main method on average (1.3% of their free energies' mean size).", "runs": "The runs below include those on rival forms, whose warnings needn't apply to the forms that are used."}, "results": [{"model": "with 12 outer waters", "equation": "[BF(OH)₂(H₂O)] + HF ⇌ [BF₂(OH)(H₂O)] + H₂O", "known_error": "We found too few measured constants of this sort to check it. As a rough guide, this is the check of our binding constants. Against 553 binding constants that were measured, or follow from measured constants, ωB97M-V's values with 12 outer waters were 2.5 powers of ten off on average (50% of their mean size), with a mean error of +1.8.", "scatter": "Independent searches of one solute's outer waters scatter by about 6 kJ/mol, which here is a standard deviation of about 1.5 in the value.", "log₁₀ K of exchange": {"ωB97M-V": 3.9, "PBE0-D3(BJ)": 3.2, "r²SCAN-D4": 3.1}, "agreement": "The 3 methods agree in sign, and span 0.8, or 21% of ωB97M-V's value. They share the structures and the model of the water, whose errors aren't in that spread."}, {"model": "with no outer waters", "equation": "[BF(OH)₂] + HF ⇌ [BF₂(OH)(H₂O)]", "known_error": "We found too few measured constants of this sort to check it. As a rough guide, this is the check of our binding constants. Against 553 binding constants that were measured, or follow from measured constants, ωB97M-V's values with no outer waters were 9.3 powers of ten off on average (185% of their mean size), with a mean error of +9.3.", "log₁₀ K of exchange": {"ωB97M-V": 2.2, "PBE0-D3(BJ)": 1.9, "r²SCAN-D4": 2.8, "LC-ωPBE-D3(BJ)": 2.2, "CCSD(T)": 1.5}, "agreement": "The 5 methods agree in sign, and span 1.3, or 59% of ωB97M-V's value. They share the structures and the model of the water, whose errors aren't in that spread.", "in_another_continuum": {"ωB97M-V in C-PCM": 1.1}}], "free_energy's_parts_kJ_per_mol": {"ωB97M-V energy in a vacuum": -27.3, "ωB97M-V SMD solvation": -24.2, "B3LYP-D4 nuclear motion, with spin and symmetry": 38.9, "total with no outer waters": -12.6, "ωB97M-V change to the model with outer waters": -9.4, "total with 12 outer waters": -22.1}, "species": [{"species": "[BF(OH)₂]", "spin": "singlet", "coordination_number": 3, "shape": "trigonal planar", "bonds_to_the_centre": [{"donor": "F", "B3LYP-D4_lengths_Å": [1.351], "ωB97M-V_bond_orders": [0.82]}, {"donor": "OH", "B3LYP-D4_lengths_Å": [1.356, 1.356], "ωB97M-V_bond_orders": [1.02, 1.02]}], "ωB97M-V_charges_e": {"B": 1.1, "F": -0.46, "OH, on average": -0.32}, "most_positive_proton": {"on": "O", "ωB97M-V_charge_e": 0.434, "B3LYP-D4_bond_length_Å": 0.97}, "ωB97M-V_levels_eV": {"highest filled": -12.133, "lowest empty": 0.6}, "ωB97M-V_dipole_D": 5.13, "ωB97M-V_SMD_solvation_energy_kJ_per_mol": -51.1, "CCSD_T1_diagnostic": 0.0117, "B3LYP-D4_zero_point_energy_kJ_per_mol": 93.6, "symmetry_number": 2, "searched": {"relaxations by the learned potential": 264, "constitutions ranked by DFT": 4, "forms that DFT began to relax": 5}, "other_forms": [{"form": "[BF(OH)₂(H₂O)]", "spin": "singlet", "shape": "tetrahedral", "donors": {"F": 1, "OH": 2, "H₂O": 1}, "free_energy_above_it_with_no_outer_waters_kJ_per_mol": {"ωB97M-V": 24.7, "PBE0-D3(BJ)": 26.3, "r²SCAN-D4": 23.6, "LC-ωPBE-D3(BJ)": 25.4}}], "forms_compared_with_outer_waters": {"about": "Each is from its own search, and as DFT left it. Their free energies are by ωB97M-V and the learned potential's vibrations, and are unsure by about 10 kJ/mol. ", "forms": [{"form": "[BF(OH)₂(H₂O)]", "spin": "singlet", "shape": "tetrahedral", "donors": {"F": 1, "OH": 2, "H₂O": 1}, "free_energy_kJ_per_mol": 0}, {"form": "[BF(OH)₂]", "spin": "singlet", "shape": "trigonal planar", "donors": {"F": 1, "OH": 2}, "free_energy_kJ_per_mol": 6}]}, "its_clusters_with_outer_waters": [{"its_form_in_this_cluster": {"form": "[BF(OH)₂(H₂O)]", "spin": "singlet", "shape": "tetrahedral", "donors": {"F": 1, "OH": 2, "H₂O": 1}}, "hydrogen_bonds_given_to_the_outer_waters": 4, "hydrogen_bonds_taken_from_them": 2, "ωB97M-V_charge_on_them_e": 0.2, "B3LYP-D4_bonds_to_the_centre_Å": {"F": [1.418], "OH": [1.436, 1.442], "H₂O": [1.564]}, "ωB97M-V_chemical_potential_less_that_with_no_outer_waters_kJ_per_mol": 2.8}]}, {"species": "HF", "spin": "singlet", "most_positive_proton": {"on": "F", "ωB97M-V_charge_e": 0.511, "B3LYP-D4_bond_length_Å": 0.936}, "ωB97M-V_most_negative_donor's_charge_e": -0.51, "ωB97M-V_levels_eV": {"highest filled": -14.327, "lowest empty": 2.126}, "ωB97M-V_dipole_D": 2.17, "ωB97M-V_SMD_solvation_energy_kJ_per_mol": -17.9, "CCSD_T1_diagnostic": 0.01, "B3LYP-D4_zero_point_energy_kJ_per_mol": 23.4, "symmetry_number": 1, "searched": {"relaxations by the learned potential": 88, "constitutions ranked by DFT": 1, "forms that DFT began to relax": 1}, "its_clusters_with_outer_waters": [{"hydrogen_bonds_given_to_the_outer_waters": 1, "hydrogen_bonds_taken_from_them": 2, "ωB97M-V_charge_on_them_e": 0.17, "ωB97M-V_chemical_potential_less_that_with_no_outer_waters_kJ_per_mol": -12.1}, {"hydrogen_bonds_given_to_the_outer_waters": 1, "hydrogen_bonds_taken_from_them": 1, "ωB97M-V_charge_on_them_e": 0.16, "ωB97M-V_chemical_potential_less_that_with_no_outer_waters_kJ_per_mol": -9.1}, {"hydrogen_bonds_given_to_the_outer_waters": 1, "hydrogen_bonds_taken_from_them": 2, "ωB97M-V_charge_on_them_e": 0.17, "ωB97M-V_chemical_potential_less_that_with_no_outer_waters_kJ_per_mol": -8.6}]}, {"species": "[BF₂(OH)(H₂O)]", "spin": "singlet", "coordination_number": 4, "shape": "tetrahedral", "bonds_to_the_centre": [{"donor": "F", "B3LYP-D4_lengths_Å": [1.393, 1.396], "ωB97M-V_bond_orders": [0.75, 0.74]}, {"donor": "OH", "B3LYP-D4_lengths_Å": [1.402], "ωB97M-V_bond_orders": [0.9]}, {"donor": "H₂O", "B3LYP-D4_lengths_Å": [1.621], "ωB97M-V_bond_orders": [0.5]}], "ωB97M-V_charges_e": {"B": 1.08, "F, on average": -0.51, "OH": -0.39, "H₂O": 0.33}, "most_positive_proton": {"on": "O", "ωB97M-V_charge_e": 0.463, "B3LYP-D4_bond_length_Å": 0.976}, "ωB97M-V_levels_eV": {"highest filled": -11.674, "lowest empty": 0.617}, "ωB97M-V_dipole_D": 7.17, "ωB97M-V_SMD_solvation_energy_kJ_per_mol": -93.3, "CCSD_T1_diagnostic": 0.0107, "B3LYP-D4_zero_point_energy_kJ_per_mol": 128.7, "symmetry_number": 1, "searched": {"relaxations by the learned potential": 264, "constitutions ranked by DFT": 4, "forms that DFT began to relax": 5}, "other_forms": [{"form": "[BF₂(OH)]", "spin": "singlet", "shape": "trigonal planar", "donors": {"F": 2, "OH": 1}, "free_energy_above_it_with_no_outer_waters_kJ_per_mol": {"ωB97M-V": 6.5, "PBE0-D3(BJ)": 5.7, "r²SCAN-D4": 8.1, "LC-ωPBE-D3(BJ)": 7.8}}], "B3LYP-D4_harmonic_wavenumbers_cm⁻¹": "141 257 328 350 443 448 464 593 652 812 852 953 1153 1206 1603 3691 3757 3822", "B3LYP-D4_atoms_Å": "B 0.000 0.000 0.000; F -1.069 0.876 -0.175; F -0.128 -1.133 -0.806; O 1.232 0.668 -0.044; O -0.169 -0.620 1.488; H -1.015 -1.075 1.661; H 1.988 0.064 -0.069; H -0.039 0.027 2.207", "its_clusters_with_outer_waters": [{"hydrogen_bonds_given_to_the_outer_waters": 3, "hydrogen_bonds_taken_from_them": 3, "ωB97M-V_charge_on_them_e": 0.22, "B3LYP-D4_bonds_to_the_centre_Å": {"F": [1.41, 1.436], "OH": [1.416], "H₂O": [1.514]}, "ωB97M-V_chemical_potential_less_that_with_no_outer_waters_kJ_per_mol": -16.6}], "the_first_cluster's_B3LYP-D4_atoms_Å": "B 0.000 0.000 0.000; F -0.438 1.061 -0.820; F -0.625 -1.205 -0.467; O 1.415 -0.060 0.001; O -0.548 0.193 1.398; H -1.574 0.232 1.483; H 1.821 -0.635 0.689; H -0.129 0.954 1.974; O 3.548 0.464 3.645; H 3.414 1.296 3.138; H 2.765 0.413 4.235; O 0.405 1.965 2.927; H 0.599 1.440 3.738; H 1.285 2.307 2.632; O -3.339 -1.669 3.612; H -3.292 -2.552 3.161; H -2.555 -1.636 4.181; O 2.922 2.735 2.153; H 3.000 2.592 1.172; H 3.246 3.631 2.328; O -3.081 0.182 1.681; H -3.430 1.025 2.009; H -3.221 -0.475 2.419; O 1.066 0.203 4.947; H 0.729 -0.618 4.511; H 0.775 0.166 5.871; O -3.179 -4.035 2.278; H -2.200 -4.208 2.248; H -3.556 -4.786 2.761; O -0.489 -4.330 2.255; H -0.137 -4.205 1.343; H -0.219 -3.502 2.715; O 2.692 -1.491 1.986; H 3.374 -2.149 1.787; H 3.119 -0.803 2.566; O 0.320 -1.863 3.281; H -0.187 -1.281 2.684; H 1.214 -1.867 2.859; O 0.511 -3.734 -0.276; H 1.476 -3.654 -0.241; H 0.189 -2.816 -0.372; O 2.910 2.132 -0.471; H 3.758 1.834 -0.831; H 2.370 1.306 -0.353"}], "run_times": ["a search by a learned potential (OrbMol-v2, with a cheap continuum), with single points by B3LYP-D4 in C-PCM water in PySCF, 4 runs (2 to 6 atoms): 18 to 73 s each on 8 vCPUs (AMD EPYC, Intel Xeon).", "relaxation of the likeliest forms by B3LYP-D4 in C-PCM water, in PySCF, 6 runs (2 to 9 atoms): 16 to 84 s each on 4 vCPUs (AMD EPYC, Intel Xeon).", "a search by a learned potential (OrbMol-v2, with a cheap continuum), with single points and forces by B3LYP-D4 in C-PCM water in PySCF, 2 runs (8 to 9 atoms): 49 to 69 s each on 8 vCPUs (AMD EPYC).", "vibrations by B3LYP-D4 in C-PCM water, in PySCF, 6 runs (2 to 9 atoms): 5 to 114 s each on 4 vCPUs (AMD EPYC, Intel Xeon).", "def2-TZVPD single points in PySCF, in four functionals in SMD water, and in ωB97M-V also in C-PCM and a vacuum, 10 runs (2 to 9 atoms): 9 to 103 s each on 4 vCPUs (AMD EPYC, Intel Xeon).", "a search for forms with more bound waters by a learned potential (OrbMol-v2, with a cheap continuum), with single points by B3LYP-D4 in C-PCM water in PySCF (9 atoms): 18 s on 8 vCPUs (AMD EPYC).", "a search of outer waters by a learned potential (OrbMol-v2, with a cheap continuum), 6 runs (38 to 45 atoms): 374 to 856 s each on 32 vCPUs (AMD EPYC, Intel Xeon).", "relaxation with outer waters by B3LYP-D4 in C-PCM water, in PySCF, 6 runs (38 to 45 atoms): 313 to 572 s each on 16 vCPUs (AMD EPYC, Intel Xeon).", "def2-TZVPD single points in PySCF, in three functionals in SMD water, 4 runs (38 to 42 atoms): 551 to 866 s each on 8 vCPUs (AMD EPYC, Intel Xeon).", "def2-TZVPD single points in PySCF, in three functionals in SMD water, 2 runs (44 to 45 atoms): 469 to 566 s each on 16 vCPUs (AMD EPYC).", "vibrations with outer waters by B3LYP-D4 in C-PCM water, in PySCF, 5 runs (38 to 45 atoms): 856 to 1,473 s each on 32 vCPUs (AMD EPYC)."]}